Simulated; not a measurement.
{"formula": "La4CAs", "space_group": "C2/c", "property": "relaxed structure and formation energy", "method": {"name": "r²SCAN", "program": "dft", "known_error": "On alloys and other crystals with few anions or none in our tests, it missed measured formation enthalpies by 0.05 eV per atom and volumes by 1.5% on average. Its competing phases and elements may have used any of our builds. Put on one zero, their energies agreed within 0.13 meV per atom in nine of ten, but about one magnetic run in fifty ended in another state."}, "notes": ["The hull is built from a list of measured and predicted phases of these elements, in the same method. Most of those were relaxed by a learned potential and then loosely by DFT, which in a few left the potential's cell as it was.", "The states at the Fermi level are averaged over about 0.1 eV.", "A label such as La1 counts that element's sites, in the structure's order.", "Our list of phases has no other structure of this formula, so none was compared."], "caution": "Some of these results are doubtful; see the notes after them.", "structure": {"cell": {"a": 8.527, "b": 14.848, "c": 6.655, "beta": 123.52}, "sites": [["La", "8f", 0.1342, 0.2004, 0.141], ["La", "8f", 0.2317, 0.0465, 0.7102], ["C", "4e", 0, 0.0709, 0.25], ["As", "4e", 0, 0.6159, 0.25]], "relaxed_in": "r²SCAN", "before_relaxation": {"source": "a calculated one from the Alexandria database", "space_group": "C2/c", "cell": {"a": 8.4, "b": 14.62, "c": 6.73, "beta": 123.66}, "sites": [["La", "8f", 0.1402, 0.2031, 0.1708], ["La", "8f", 0.2304, 0.0485, 0.7201], ["C", "4e", 0, 0.0626, 0.25], ["As", "4e", 0, 0.6178, 0.25]]}}, "values": {"formation_energy_eV_per_atom": -0.635, "energy_above_hull_meV_per_atom": 89, "cohesive_energy_eV_per_atom": 5.0, "band_gap_eV": 0.0, "states_at_fermi_level_per_eV_per_atom": 0.74, "unenhanced_sommerfeld_coefficient_mJ_per_K2_per_mol_of_atoms": 1.75, "density_g_per_cm3": 6.08, "volume_Å3_per_atom": 29.27, "magnetic_order": "ferromagnetic", "kind_of_order_is_decided_in_this_method": false, "net_moment_μB_per_formula_unit": 0.8, "dimensions_of_bonding": 3, "is_polar": false, "nearest_neighbours_Å": {"La–C": 2.54, "La–As": 3.05}, "neighbours": {"La1": "1 C at 2.54 Å, 2 As at 3.05 and 3.50 Å and 7 La at 3.32 to 3.97 Å", "La2": "2 C at 2.59 and 2.76 Å (95° apart), 2 As at 3.18 and 3.23 Å and 6 La at 3.52 to 3.89 Å", "C": "6 La (2 at 2.54, 2 at 2.59 and 2 at 2.76 Å) [CLa₆ octahedron, angles 82 to 106°]", "As": "8 La at 3.05 to 3.50 Å"}, "lowest_mixture_of_other_formulas": [{"formula": "La2C", "space_group": "R-3m", "share_of_atoms": 0.5, "formation_energy_eV_per_atom": -0.223, "structure_is_by_analogy": true}, {"formula": "LaAs", "space_group": "Fm-3m", "share_of_atoms": 0.333, "formation_energy_eV_per_atom": -1.838, "structure_is_from": "the Materials Project"}, {"formula": "La", "share_of_atoms": 0.167}], "energy_above_that_mixture_meV_per_atom": 89}, "notes_on_the_results": {"notes": ["DFT reaches this structure both by itself and after a learned potential has taken the relaxation's first steps. No distortion of lower symmetry was looked for, except any that an order of spins or orbitals brings, so the crystal may be unstable against one.", "Through its 1 C and 2 As, La1 shares edges with 2 La, and corners with 15 La (La–C/As–La 71 to 165°). Through its 2 C and 2 As, La2 shares edges with 5 La, and corners with 14 La (La–C/As–La 71 to 165°).", "The formation energy is relative to double hcp La, graphite and black As (not its usual form).", "The magnetic order is undecided, since a rougher run with opposed spins, which are slight within the atomic spheres, ended near or below parallel spins and wasn't followed up. DFT often gives a metal weak moments that the real one lacks, so this one's may not be real."]}, "run_times": {"relaxation_and_ground_state": ["The learned potential PET-MAD, first guess at the structure, which DFT may not use (12 atoms): 11 s on 4 vCPUs (AMD EPYC).", "r²SCAN single point, 3 runs (12 atoms): from 28 s (96 k-points, light settings) to 54 s (36 k-points, spin-polarised) on 4 vCPUs (Intel Xeon), summing to 2.2 min.", "r²SCAN single point, 9 runs (12 atoms): from 10 s (96 k-points, spin-polarised, light settings) to 2.0 min (288 k-points, spin-polarised) on 16 vCPUs, summing to 5.5 min.", "r²SCAN relaxation, 3 runs (12 atoms): from 59 s (120 k-points, 11 steps) to 90 s (120 k-points, spin-polarised, 6 steps) on 16 vCPUs (Intel Xeon), summing to 3.7 min.", "r²SCAN single point with band energies (12 atoms, 288 k-points, bands at 215 k-points, spin-polarised): 2.6 min on 16 vCPUs (Intel Xeon).", "Together these used 3.3 vCPU-hours."]}}